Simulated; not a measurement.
{"formula": "La2O2(SO4)", "space_group": "C2/c", "property": "relaxed structure and ground state", "method": {"name": "r²SCANh", "program": "dft", "in_general": "The crystal is relaxed with density functional theory in a plane-wave PAW code, using r²SCANh, a hybrid of r²SCAN with a tenth of exact exchange, with spin. DFT starts from a learned potential's guess (PET-MAD or PET-OMat) where that lies near the starting structure, and from the starting structure too where the guess goes far. A few collinear magnetic orders are tried wherever a moment survives, and the relaxation keeps the starting symmetry unless such an order lowers it. All this is at 0 K, for perfectly ordered crystals, without zero-point energy, spin–orbit coupling, a Hubbard U or long-range dispersion forces. Here r²SCAN relaxes each crystal first and searches its magnetic orders. r²SCANh then relaxes it again on a coarser k-mesh, and its energy is corrected to the usual mesh by the change that r²SCAN shows between the two. That leaves an error of about 2 meV per atom in an insulator, and up to 20 in a metal. Where both functionals give a crystal no moments and a gap of over 0.15 eV, and r²SCAN shows that the coarser mesh displaces its structure, that is corrected in the same way."}, "values": {"volume_Å3_per_atom": 13.7, "density_g_per_cm3": 5.47, "formation_energy_eV_per_atom": -2.99, "band_gap_eV": 6.41, "least_direct_gap_eV": 6.62, "magnetic_order": "none"}, "structure": {"cell": {"a": 14.385, "b": 4.282, "c": 8.375, "beta": 107.05}, "sites": [["La", "8f", 0.1673, 0.0058, 0.0836], ["S", "4e", 0, 0.4424, 0.25], ["O", "8f", 0.001, 0.2395, 0.3937], ["O", "8f", 0.0885, 0.3657, 0.7929], ["O", "8f", 0.2473, 0.4868, 0.6236]], "relaxed_in": "r²SCANh", "starting_structure": "a calculated one from the Materials Project", "before_relaxation": {"space_group": "C2/c", "cell": {"a": 14.371, "b": 4.28, "c": 8.373, "beta": 107.07}, "sites": [["La", "8f", 0.1673, 0.0059, 0.0836], ["S", "4e", 0, 0.442, 0.25], ["O", "8f", 0.0009, 0.2387, 0.3939], ["O", "8f", 0.0887, 0.3661, 0.7932], ["O", "8f", 0.2473, 0.4868, 0.6236]]}}, "notes_on_the_results": {"notes": ["Relaxed La₂O₂(SO₄): space group C2/c, 18 atoms in the primitive cell, 13.70 Å³ per atom, 5.47 g/cm³", "Neighbours: La has 8 O at 2.38 to 2.84 Å [1 more O at 3.40 Å]. S has 4 O (2 at 1.47 and 2 at 1.48 Å). O1 has 1 S at 1.48 Å and 2 La at 2.67 and 2.68 Å. O2 has 1 S at 1.47 Å and 2 La at 2.82 and 2.84 Å. O3 has 4 La (1 at 2.38, 2 at 2.40 and 1 at 2.44 Å). The shortest La–La distance is 3.73 Å.", "Formation energy: −2.990 eV per atom, from double hcp La (space group P6_3/mmc), orthorhombic S₈ (space group Fddd) and O₂ molecules.", "Magnetism: no moments.", "r²SCAN had relaxed the crystal to 13.77 Å³ per atom.", "Band gap (r²SCANh): 6.41 eV, indirect, from a point near k = (0.55, 0.3, −0.4) to Γ. The least direct gap is 6.62 eV, at Γ. On this structure r²SCAN's gap is 5.32 eV, and its least direct gap is 5.52 eV. Here k is in the reciprocal axes of the conventional cell."]}, "run_times": {"this_calculation": ["r²SCAN single point, 2 runs (18 atoms): 6 s (16 k-points) and 12 s (36 k-points, spin-polarised) on 4 vCPUs (AMD EPYC).", "r²SCAN single point, 2 runs (18 atoms, 200 k-points): 8 to 9 s each on 16 vCPUs (AMD EPYC).", "r²SCAN relaxation (18 atoms, 36 k-points, 6 steps): 7 s on 16 vCPUs (AMD EPYC).", "r²SCANh relaxation (18 atoms, 16 k-points, 6 steps): 28 s on 16 vCPUs (AMD EPYC).", "r²SCAN single point with band energies (18 atoms, 36 k-points, bands at 99 k-points): 16 s on 16 vCPUs (AMD EPYC).", "r²SCAN single point with band energies, 2 runs (18 atoms, 36 k-points): 12 s (bands at 35 k-points) and 29 s (bands at 15 k-points) on 4 vCPUs.", "r²SCANh single point with band energies (18 atoms, 30 k-points, bands at 3 k-points): 24 s on 16 vCPUs (AMD EPYC).", "Together these used 28 vCPU-minutes."]}}